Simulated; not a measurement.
{"formula": "Ba2MgWO6", "space_group": "Fm-3m", "property": "band gap under pressure", "method": {"name": "r²SCAN, from cells of slightly less and more volume with the shape and atoms relaxed, at 0 K", "program": "dft", "known_error": "In our tests of r²SCAN on nine mostly stiff crystals without moments, the gap's dE/d ln V was on average 1.0 eV from the measured one and its dE/dP 7 meV per GPa, though a soft crystal's error per GPa can be many times that."}, "notes": ["The slopes leave out spin–orbit coupling, which can change them.", "The remaining notes are on the crystal's structure and ground state.", "In a wide-gap oxide of Ti, V, Nb, Ta, Mo or W, the gap in r²SCAN is typically 0 to 15% below the measured edge of absorption, by our tests."], "structure": {"cell": {"a": 8.113}, "sites": [["Ba", "8c", 0.25, 0.25, 0.25], ["Mg", "4a", 0, 0, 0], ["W", "4b", 0.5, 0.5, 0.5], ["O", "24e", 0.262, 0, 0]], "relaxed_in": "r²SCAN", "starting_structure": "a measured one from the Crystallography Open Database"}, "values": {"gap_slope_with_pressure_meV_per_GPa": 8.7, "gap_slope_with_log_volume_eV": -1.18, "least_direct_gap_slope_with_log_volume_eV": -1.22, "hydrostatic_bulk_modulus_GPa": 135}, "measured": ["The measured bulk modulus is 137 GPa (quoted by Sahnoun et al., 2013).", "Crystals usually soften as they warm, so a modulus that is measured at room temperature tends to lie below the true one at 0 K."], "ground_state": {"method": "r²SCAN", "program": "dft", "energy_above_hull_meV_per_atom": 0, "band_gap_eV": 3.33, "band_gap_with_spin_orbit_eV": 3.3, "magnetic_order": "none"}, "notes_on_the_results": {"notes": ["With 2% less and more volume (steps of 0.02 in ln V), and the shape and atoms relaxed, the pressure changes by +2.84 and −2.57 GPa, which is a bulk modulus of 135 GPa.", "The r²SCAN gap changes by +24 meV when squeezed and by −23 meV when stretched, so dE/d ln V is −1.18 eV and dE/dP is 8.7 meV per GPa.", "The least direct gap changes by +25 meV when squeezed and by −24 meV when stretched, so its dE/d ln V is −1.22 eV and its dE/dP is 9.0 meV per GPa."]}, "run_times": {"this_property": ["r²SCAN relaxation in a fixed cell, 3 runs (10 atoms, 7×7×7 k-mesh): from 11 s (1 step) to 20 s (3 steps) on 4 vCPUs (AMD EPYC), summing to 50 s.", "r²SCAN single point with band energies, 3 runs (10 atoms, 4×4×4 k-mesh, bands at 23 k-points): 5 to 7 s each on 4 vCPUs (AMD EPYC), summing to 18 s.", "Together these used 4.5 vCPU-minutes."]}}